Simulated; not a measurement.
{"formula": "Na2TiSnCl8", "space_group": "P2/m", "property": "refractive index and optical absorption", "method": {"name": "r²SCAN+rVV10 by independent particles, moved to HSE06's gap, without excitons, local fields, phonons or spin–orbit coupling", "program": "dft", "known_error": "In our tests on 54 crystals with direct gaps over 1.2 eV, it missed the refractive index measured below the gap by 3% on average, while Abbe numbers were about a quarter too high, and absorption near the edge was often only half the measured."}, "notes": ["The onsets share the error of HSE06's gap. We have no test on such crystals, and in our tests on other compounds of early transition metals HSE06 was usually wider than the measured gap, mostly an edge of absorption, by 0.4 to 1.0 eV.", "Coordinates of k are in the reciprocal axes of the conventional cell."], "caution": "Some of these results are doubtful; see the notes after them.", "values": {"refractive_index_at_long_wavelengths": 2.41, "electronic_permittivity": 6.14, "refractive_index_at_589_nm": 1.48, "refractive_index_at_589_nm_by_polarisation": {"along b": 0.33, "at 38° from a": 1.99, "at 39° from c": 2.12}, "birefringence_at_long_wavelengths": 1.323, "birefringence_at_589_nm": 1.789, "abbe_number": null, "onset_of_direct_absorption_at_1_per_μm_eV": 0.93, "onset_above_band_gap_eV": 0.02, "onset_of_direct_absorption_at_10_per_μm_eV": 1.01, "direct_absorption_at_589_nm_per_μm": 4.6, "efficiency_of_an_ideal_solar_cell_0.5_μm_thick_by_direct_absorption_percent": 26.9}, "structure": {"cell": {"a": 5.96, "b": 8.022, "c": 6.354, "beta": 91.15}, "sites": [["Na", "2i", 0, 0.2451, 0], ["Ti", "1g", 0.5, 0, 0.5], ["Sn", "1h", 0.5, 0.5, 0.5], ["Cl", "2m", 0.2715, 0, 0.1945], ["Cl", "2n", 0.234, 0.5, 0.1602], ["Cl", "4o", 0.2742, 0.2112, 0.6454]], "relaxed_in": "r²SCAN+rVV10", "starting_structure": "a calculated one from the Alexandria database"}, "ground_state": {"method": "r²SCAN+rVV10", "program": "dft", "energy_above_hull_meV_per_atom": 53, "magnetic_order": "none"}, "notes_on_the_results": {"notes": ["Every transition is moved up by 0.50 eV, which makes the least direct gap 0.93 eV, as in HSE06. That is also its band gap, to within 0.02 eV.", "The transition across r²SCAN+rVV10's least direct gap, at the zone-boundary point k = (0.5, 0.5, 0), is weak: its Kane energy 2|p|²/m is 0.65 eV, as a mean over polarisations. No transition at that point up to 3.0 eV higher has a mean Kane energy of 1 eV. But absorption is strong just above that gap, so the transition across the least direct gap doesn't describe the edge.", "Some polarisation reaches 1 per μm at 0.93 eV, but from 2.44 to 2.73 eV none does, and only at 2.98 eV do they all. The first polarisation lies along b and the last nearly perpendicular to the bc plane, 90° apart. In between, the strongest absorption falls back to 0.11 per μm, at 2.58 eV.", "Up to 8 eV, the mean ε₂, smoothed by 0.1 eV, has peaks of 6.9 at 1.1 eV, 3.2 at 3.5 eV, 3.3 at 5.6 eV and 4.6 at 7.0 eV.", "Light of 589 nm lies above the direct gap, so the index there is the real part of a complex one, which we haven't tested and which can change fast with the wavelength. The mean index rises by 0.4221 from 656 to 486 nm, for an Abbe number of 1.1, which doesn't count, since the crystal absorbs at or near those wavelengths.", "The mean indices, the absorption, its onsets and the efficiency are from n and k averaged over the three principal polarisations, whose permittivities are the eigenvalues of the complex tensor. The electronic permittivity is the mean of those eigenvalues in the static limit, and so needn't be the mean index squared. At 589 nm the three polarisations have indices of 0.33, 1.99 and 2.12, and coefficients 4πk/λ of 11, 0.19 and 2.8 per μm. The onsets that are given for single polarisations are for linear ones, which needn't be these. Where the polarisations differ much, a real film or powder can be far from their mean, depending on its grains' size and orientation. Strong transitions at lower photon energies push at least one polarisation's ε₁ near or below zero there. Local fields and those transitions' lifetimes would move and weaken that resonance, so the values at this wavelength are only rough.", "Sunlight (AM1.5G) offers 52.1 mA/cm² above the band gap of 0.91 eV, of which a film 500 nm thick on a mirror, with no reflection at its front, absorbs 46.8. With only the radiative loss of a perfect absorber with that gap, a film's efficiency would be 26.9%. That is as uncertain as the absorption near the edge.", "The shift exceeds the gap that it corrects, so the strength of the absorption near the edge is uncertain.", "The remaining notes are on the crystal's structure and ground state.", "In r²SCAN+rVV10, a gap as narrow as this crystal's is often half the real one, or less."]}, "run_times": {"this_property": ["HSE06 single point with band energies (12 atoms, 60 k-points, bands at 8 k-points): 48 s on 16 vCPUs (Intel Xeon).", "HSE06 single point (12 atoms, 60 k-points): 27 s on 16 vCPUs (Intel Xeon).", "r²SCAN+rVV10 single point with independent-particle optics (12 atoms, 108 k-points, 111 bands, k·p interpolation between the k-points): 20 s on 16 vCPUs (AMD EPYC).", "r²SCAN+rVV10 single point with independent-particle optics (12 atoms, 108 k-points, 1 k-point for the optics, 21 empty bands): 24 s on 16 vCPUs (Intel Xeon).", "Together these used 32 vCPU-minutes."]}}